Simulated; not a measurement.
{"formula": "NbRuGe", "space_group": "Pnma", "property": "plasma frequency and Fermi velocity", "method": {"name": "r²SCAN", "program": "The DFT code and BoltzTraP2 26.3.1", "known_error": "In our tests on 28 metals, its plasma frequencies missed the measured ones by 13% in the median and were mostly too high, most of all in the magnets Fe and FeSn, at 1.7 and 2.6 times the measured."}, "notes": ["BoltzTraP2 interpolated the bands from 495 irreducible k-points. The sums over the Fermi surface are at 300 K, without spin–orbit coupling. The plasma frequency is Drude's, unscreened. All electrons are taken to have one mean free path λ, which isn't calculated. Correlations that make electrons heavier are left out."], "values": {"plasma_frequency_eV": 3.1, "rms_fermi_velocity_1e5_m_per_s": 2.76, "resistivity_times_mean_free_path_1e-16_ohm_m2": 15.7, "lowest_plasma_frequency_eV": 2.61, "highest_plasma_frequency_eV": 3.73, "resistivity_times_mean_free_path_along_best_axis_1e-16_ohm_m2": 12.0, "resistivity_times_mean_free_path_along_worst_axis_1e-16_ohm_m2": 20.4}, "structure": {"cell": {"a": 6.357, "b": 3.958, "c": 7.378}, "sites": [["Nb", "4c", 0.0215, 0.25, 0.1913], ["Ru", "4c", 0.1479, 0.25, 0.5618], ["Ge", "4c", 0.2635, 0.25, 0.881]], "relaxed_in": "r²SCAN", "starting_structure": "a calculated one, made by putting other elements into a structure from the Materials Project or the Crystallography Open Database and relaxing it with the learned potential PET-OMat"}, "ground_state": {"method": "r²SCAN", "program": "dft", "energy_above_hull_meV_per_atom": 12, "magnetic_order": "none"}, "notes_on_the_results": {"notes": ["The plasma frequency is 3.73 eV along c, 2.84 along b and 2.61 along a, with a root mean square of 3.10. On their own k-mesh, these sums have 0.75 states per eV and atom at the Fermi level.", "The resistivity times λ is 12.0 × 10⁻¹⁶ Ω m² along c, 17.1 along b and 20.4 along a, with a harmonic mean of 15.7.", "The remaining notes are on the crystal's structure and ground state.", "The crystal lies 12 meV per atom above another structure of this formula, one built by analogy with a form of NbRuSi, in space group Ima2."]}, "run_times": {"this_property": ["r²SCAN single point with band energies, 5 runs (12 atoms, 240 k-points): from 10 s (bands at 196 k-points) to 30 s (bands at 495 k-points) on 16 vCPUs (AMD EPYC), summing to 92 s.", "BoltzTraP2, band interpolation and Boltzmann transport, 3 runs (12 atoms, 8 bands): from 3 s (84 irreducible k-points) to 6 s (495 irreducible k-points) on 4 vCPUs (AMD EPYC), summing to 14 s.", "Together these used 25 vCPU-minutes."]}}